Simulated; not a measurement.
{"formula": "BaCuBi", "space_group": "P6_3/mmc", "property": "electron–phonon coupling and superconductivity", "method": {"name": "An attempt at harmonic phonons and their coupling to the electrons by linear response in PBEsol, with spin–orbit coupling, and then at the isotropic Eliashberg equations, with an assumed μ* of 0.13, the conventional value (arXiv:cond-mat/9604124), which we take at the phonons' root mean square energy", "program": "dft"}, "notes": ["The second relaxation and the linear response have no dispersion forces.", "The second relaxation has no spin–orbit coupling.", "It's in PBEsol since we don't run r²SCAN's linear response with spin–orbit coupling."], "caution": "Some of these results are doubtful; see the notes after them.", "structure": {"cell": {"a": 4.691, "c": 9.524}, "sites": [["Ba", "2a", 0, 0, 0], ["Cu", "2c", "1/3", "2/3", 0.25], ["Bi", "2d", "1/3", "2/3", 0.75]], "relaxed_in": "r²SCAN+rVV10", "starting_structure": "a measured one from the Crystallography Open Database"}, "values": {"electron_phonon_coupling_lambda": null, "superconducting_temperature_K": null}, "ground_state": {"method": "r²SCAN+rVV10", "program": "dft", "energy_above_hull_meV_per_atom": 62, "magnetic_order": "none"}, "notes_on_the_results": {"notes": ["No value is given. It is a semimetal or a poor metal, with a plasma energy of 1.1 eV in PBEsol, whose few carriers depend too much on the functional and the mesh.", "The run for the linear response has 3.4 times as many states at the Fermi level as the ground state's, so its coupling could be that of another state. Relaxed again, its volume is 2.0% smaller. The run's numbers follow all the same. They may be far off.", "The DFT code relaxed the crystal again in PBEsol, where its volume is 2.0% smaller. Linear response gave its harmonic phonons and their coupling to the electrons, with spin–orbit coupling, on a mesh that stands for a supercell 14 Å wide. The electrons' smearing of 0.4 eV, with which the phonons were calculated, can hide a weak charge-density wave. For the sums over the Fermi surface, the phonons and their coupling were interpolated onto a much denser mesh.", "Coupling: λ = 0.09, with 0.12 states per eV per atom at PBEsol's Fermi level. The phonons that couple have a logarithmic mean of 7.4 meV and a root mean square of 9.4 meV, so λ⟨ω²⟩ = 8 meV². That product goes inversely as the mass of the atoms that move, so it weighs light atoms most, and compares the strength of scattering only between crystals of like masses. The highest phonon is 18.8 meV.", "Phonons under 9.1 meV give half of λ. By wavevector, the 10% of the zone that couples most strongly gives half. The three lowest of the 18 branches give 32%. By the atoms that move, Ba gives 0.04, Cu gives 0.02 and Bi gives 0.04.", "Transition: the isotropic Eliashberg equations give none down to 0.1 K with an assumed repulsion of μ* = 0.13, or even 0.10.", "The coupling makes the electrons 1 + λ = 1.09 times as heavy, and with that their heat capacity over the temperature is γ = 0.95 mJ/(mol K²) per formula unit. The bands alone give a plasma energy of E = 1.1 eV and a Fermi speed of v = 0.33 × 10⁶ m/s, in the mean over directions. With no isotropic transition, no gap, penetration depth or coherence length is given.", "With an eighth of the points on the mesh for the Fermi surface, λ comes out 1% higher. The full mesh's density of states is within 3% of the converged one. The phonons' own mesh wasn't refined. At q = (0.5, 0, 0) and q = (0.5, 0, 0.5) in the reciprocal axes of the cell that is given, where a distortion would double the primitive cell, the phonons are merely interpolated, so an instability there could be missed.", "The remaining notes are on the crystal's structure and ground state.", "The ground state's bands, in r²SCAN+rVV10, touch or overlap only slightly, and that functional can close a real gap.", "Spin–orbit coupling takes the ground state's density of states at the Fermi level from 0.04 to 0.08 per eV per atom."], "on_the_method": {"known_error": "In our tests on 11 heavy superconductors it gave 0.4 to 3.4 times the measured transition temperatures, and typically 0.8 times. Those runs had passed the checks that this one failed."}}, "run_times": {"this_property": ["PBEsol single point, 2 runs (6 atoms): 3 s (75 k-points) and 8 s (726 k-points) on 4 vCPUs (AMD EPYC).", "PBEsol relaxation (6 atoms, 256 k-points, 4 steps): 12 s on 4 vCPUs (AMD EPYC).", "PBEsol+SOC DFPT electron–phonon coupling with its ground state, Boltzmann resistivity and Eliashberg equations (6 atoms, 144 k-points, 18-point q-mesh, 3,888-point fine k- and q-mesh): 24 min on 60 vCPUs (Intel Xeon).", "Together these used 24 vCPU-hours."]}}